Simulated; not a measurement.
{"formula": "NaBa4Al2B8O18Br3", "space_group": "P4_2nm", "property": "Bader charges", "method": {"name": "r²SCAN, with Bader's analysis of the density", "program": "our DFT code", "known_error": "In our tests on over 100 crystals, our DFT code's and VASP's mean charges of an element differed by 0.01 e in the median, and by about 0.3 e at most, in perchlorates, where our DFT code's match a calculation with all the electrons."}, "notes": ["A Bader charge is not an oxidation state: in a salt it's usually smaller, and in an alloy it also counts how the atoms share the space.", "Our own script averages the atoms' charges, and gives any maximum of the density on a bond between two like atoms of a non-metal or metalloid to those atoms.", "The remaining notes are on the crystal's structure and ground state.", "The gap in r²SCAN is typically 20 to 30% too narrow, by our tests."], "values": {"mean_charges_e": {"Na": 0.9, "Ba": 1.65, "Al": 2.58, "B": 2.42, "O": -1.65, "Br": -0.77}, "mean_basin_volumes_Å3": {"Na": 10.2, "Ba": 25.0, "Al": 3.5, "B": 1.4, "O": 15.4, "Br": 36.2}}, "structure": {"cell": {"a": 12.225, "c": 6.882}, "sites": [["Na", "2a", 0, 0, 0.0114], ["Ba", "8d", 0.0212, 0.2737, 0.3514], ["Al", "4c", 0.2057, 0.2057, 0.8443], ["B", "4c", 0.2724, 0.2724, 0.2161], ["B", "4c", 0.3192, 0.3192, 0.5483], ["B", "8d", 0.0308, 0.7699, 0.8137], ["O", "4c", 0.2037, 0.2037, 0.0999], ["O", "4c", 0.2513, 0.2513, 0.4234], ["O", "4c", 0.3006, 0.3006, 0.7507], ["O", "8d", 0.0599, 0.802, -0.0003], ["O", "8d", 0.0749, 0.2379, 0.7568], ["O", "8d", 0.11, 0.7494, 0.6767], ["Br", "2a", 0, 0, 0.4292], ["Br", "4b", 0, 0.5, 0.0845]], "relaxed_in": "r²SCAN", "starting_structure": "a measured one from the Crystallography Open Database"}, "ground_state": {"method": "r²SCAN", "program": "our DFT code", "energy_above_hull_meV_per_atom": 0, "magnetic_order": "none"}, "run_times": {"this_property": ["Our DFT code, r²SCAN single point with Bader charges (72 atoms, 54 k-points): 62 s on 16 vCPUs (AMD EPYC)."]}}